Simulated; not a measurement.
{"formula": "Cu2In2TeS3", "space_group": "C2", "property": "point defect", "of": {"defect": "N on Te's site"}, "method": {"name": "HSE06 supercell at one k-point, with the atoms held where r²SCAN left them after a search in PBEsol, and corrected for its size", "program": "VASP 6.6.1, with our DFT code for the band gap and the permittivities, our DFT code for the step to the valence-band top, and pydefect 0.10.1 for the correction", "known_error": "Only two deep acceptors' levels were checked, which were 0.06 and 0.13 eV deeper than measured. Any check of this hybrid's levels against measurement, here or in the notes, used r²SCAN's step from the supercell's highest filled level to the valence-band top. None was repeated with the hybrid's own step, which is used here. That step is calculated in our DFT code, and is taken to be the same in VASP."}, "notes": ["Only the nearest neighbours are listed, so longer bonds may be left out.", "The remaining notes are on the crystal's structure and ground state.", "r²SCAN puts Cu's and Ag's filled d levels too high, so such a compound's gap is typically 0.6 to 1.1 eV too narrow, and can close."], "caution": "Some of these results are doubtful; see the notes after them.", "structure": {"cell": {"a": 12.778, "b": 5.715, "c": 5.678, "beta": 116.22}, "sites": [["Cu", "4c", 0.1382, 0, 0.415], ["In", "4c", 0.1297, 0.4597, 0.8648], ["Te", "2a", 0, 0.7695, 0], ["S", "2b", 0, 0.1974, 0.5], ["S", "4c", 0.2498, 0.7282, 0.7255]], "relaxed_in": "r²SCAN", "starting_structure": "a calculated one from the Open Quantum Materials Database"}, "values": {"host_band_gap_eV": 1.04, "stable_charges": [0, -1], "transition_levels": [{"charges": "0/-1", "above_valence_band_eV": null, "below_conduction_band_eV": null}]}, "ground_state": {"method": "r²SCAN", "program": "our DFT code", "energy_above_hull_meV_per_atom": 29, "magnetic_order": "none"}, "notes_on_the_results": {"notes": ["Charges from +1 to −1 were calculated, in a supercell of 48 atoms whose images lie 10.7 Å apart. There, at one mean-value k-point, away from Γ, VASP relaxed seven defect structures with PBEsol, and then, with r²SCAN, the best at each charge that the defect held. A relaxation stops, often at its first step in the second functional, once it is predicted to gain under 4 meV more in the first or 8 meV in the second, and that gain is counted. One that runs out of steps may have up to 50 meV left. The size correction (after Kumagai and Oba) uses a static permittivity of 11.4 to 12.5 by axis, from our DFT code's perturbation theory with r²SCAN. That functional gives this crystal a direct gap of only 0.34 eV, so the permittivity is a rough one, from a coarse k-mesh that avoids the points of high symmetry.", "VASP then ran HSE06 on two of the defect's structures and on the perfect cell, with the atoms held. Those are the states that were stable in r²SCAN or might become so, and the hybrid hasn't tested any other charge. The valence-band top is the perfect cell's highest level, moved by HSE06's own step from its k-point to the true top, and the gap of 1.0 eV is HSE06's by our DFT code. These values leave out spin–orbit coupling, which narrows the ground state's gap by 0.02 eV. The step from the perfect cell's highest filled level to the valence-band top is 0.14 eV, by two HSE06 runs in our DFT code on r²SCAN's structures: the perfect supercell at its one k-point, and the crystal's own cell on a k-mesh. Having only one k-point shifts that level, usually downwards through the exact exchange, and counting the step from it cancels that error.", "A carrier that is widely spread in r²SCAN isn't shown to be localised in the hybrid. In so small a cell its exchange with itself and the size correction then make its level too deep, so that isn't settled. In our tests such acceptors came out 0.15 to 0.35 eV deeper than measured.", "As the Fermi level rises through the gap, the defect's charge goes from 0 to −1. (0/−1) isn't settled, and came out 0.10 eV above the valence-band top and 0.94 eV below the conduction-band bottom. No positive state was found to be stable in the gap.", "Counting from the valence-band top, the study from r²SCAN's energies, in the same gap, has (0/−1) shallow, about 0.045 eV from the valence-band top by a hydrogen-like model.", "At a charge of −1, it has 2 Cu at 1.99 Å and 2 In at 2.13 Å, where Te had 2 Cu at 2.59 Å and 2 In at 2.76 Å, and 2 Cu atoms have moved 0.7 Å towards the defect's site. At a charge of 0, with one unpaired electron and 71% of the atoms' spin on two Cu and one N, it has 2 Cu at 1.98 Å and 2 In at 2.17 Å, where Te had 2 Cu at 2.59 Å and 2 In at 2.76 Å, and 2 Cu atoms have moved 0.7 Å towards the defect's site.", "At a charge of 0, HSE06 leaves a force of 0.7 eV/Å, net of any in the perfect cell, on an atom, so that state might gain up to some tenths of an eV by relaxing."]}, "run_times": {"this_property": ["Our DFT code, r²SCAN single point (8 atoms, 48 k-points): 7 s on 4 vCPUs (Intel Xeon 6975P-C).", "Our DFT code, HSE06 single point (8 atoms, 75 k-points): 71 s on 16 vCPUs (AMD EPYC).", "Our DFT code, r²SCAN single point with band energies (8 atoms, 5×5×5 k-mesh, bands at 4 k-points): 12 s on 4 vCPUs (AMD EPYC).", "Our DFT code, r²SCAN DFPT permittivity and Born charges with their ground state (8 atoms, 48 k-points): 5.6 min on 4 vCPUs (Intel Xeon 6975P-C).", "Our DFT code, r²SCAN DFPT Γ-point phonons with their ground state (8 atoms, 48 k-points): 58 min on 4 vCPUs (Intel Xeon 6975P-C).", "pydefect, finite-size charge corrections, 7 runs: 2 to 3 s each on 4 vCPUs, summing to 17 s.", "Our DFT code, HSE06 single point of the perfect supercell for the step to the valence-band top (48 atoms, 1 k-point): 46 s on 16 vCPUs (Intel Xeon).", "Our DFT code, HSE06 single point with band edges for the step to the valence-band top (8 atoms, 125 k-points): 72 s on 16 vCPUs (Intel Xeon).", "Its runs, timed or not, include those on the perfect crystal, and the semilocal search for the defect's structures."]}}